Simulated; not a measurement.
{"formula": "Mg3Si6As8", "space_group": "P4_332", "property": "electric field gradients and quadrupole couplings", "method": {"name": "r²SCAN", "program": "dft", "known_error": "In our tests on 74 crystals, 83 quadrupole couplings of various elements lay typically 10% from the measured ones, and within 25% four times in five, though small ones can be far off."}, "notes": ["The gradients are for atoms at rest. Vzz is the tensor's principal value of largest size. A coupling is the size of eQVzz/h, for the isotope's tabulated quadrupole moment Q (Stone, IAEA, INDC(NDS)-0833, 2021). A site's number counts its element's sites in the structure's order.", "The remaining notes are on the crystal's structure and ground state.", "The gap in r²SCAN is typically 20 to 30% too narrow, by our tests."], "caution": "Some of these results are doubtful; see the notes after them.", "structure": {"cell": {"a": 11.657}, "sites": [["Mg", "4a", 0.125, 0.125, 0.125], ["Mg", "8c", 0.4893, 0.4893, 0.4893], ["Si", "24e", 0.051, 0.3208, 0.4184], ["As", "8c", 0.3554, 0.3554, 0.3554], ["As", "24e", 0.111, 0.1345, 0.3721]], "relaxed_in": "r²SCAN", "starting_structure": "a calculated one from the Open Quantum Materials Database"}, "values": {"sites": {"Mg1": {"Vzz_1e21_V_per_m2": -0.137, "asymmetry": 0.0, "isotope": "25Mg", "quadrupole_coupling_size_MHz": 0.657, "highest_NQR_line_MHz": 0.197}, "Mg2": {"Vzz_1e21_V_per_m2": 0.7, "asymmetry": 0.0, "isotope": "25Mg", "quadrupole_coupling_size_MHz": 3.36, "highest_NQR_line_MHz": 1.01}, "Si": {"Vzz_1e21_V_per_m2": 3.05, "asymmetry": 0.98}, "As1": {"Vzz_1e21_V_per_m2": -13.1, "asymmetry": 0.0, "Vzz_axis": "along ⟨111⟩ (towards a neighbouring Mg)", "isotope": "75As", "quadrupole_coupling_size_MHz": 98.2, "highest_NQR_line_MHz": 49.1}, "As2": {"Vzz_1e21_V_per_m2": -19.0, "asymmetry": 0.46, "Vzz_axis": "at 81° to its shortest bond (to Si)", "isotope": "75As", "quadrupole_coupling_size_MHz": 143, "highest_NQR_line_MHz": 74.0}}}, "ground_state": {"method": "r²SCAN", "program": "dft", "energy_above_hull_meV_per_atom": 0, "magnetic_order": "none"}, "notes_on_the_results": {"notes": ["By Löwdin's projections, As1's p orbital along the axis of Vzz holds 1.49 electrons, and the two across it 1.15 each on average; As2's p orbital along the axis of Vzz holds 1.66 electrons, and the two across it 1.18 each on average. These counts move charge from anions to cations, so they compare only between sites with like neighbours, and to about 0.03 electron. In our tests such counts followed large changes of a gradient, but not always those of about 10%.", "Where the asymmetry is near 1, Vzz's sign and axis say little."]}, "run_times": {"this_property": ["r²SCAN single point with electric field gradients (68 atoms, 32 k-points): 63 s on 16 vCPUs (Intel Xeon).", "r²SCAN single point (68 atoms, 32 k-points): 89 s on 16 vCPUs (Intel Xeon).", "Together these used 41 vCPU-minutes."]}}